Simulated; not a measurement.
{"film": "amorphous In–Ga–Zn oxide (In:Ga:Zn = 3:1:2)", "defect": "one added H", "method": "Plane-wave PAW DFT in VASP 6.6.1, with the potentials In_d, Ga_d_GW, Zn, O and H, at 450 eV, in a periodic amorphous cell of about 72 metal atoms, made self-consistent at the one k-point (¼, ¼, ¼). Each run begins with a rough one in PBEsol, which in a charged cell gives a BRMIX warning, as it starts from neutral atoms. Every run is a single point at a structure that r²SCAN relaxed in our DFT code, in a cell that a learned potential had quenched. A defect's structure is a minimum from a search about one site. It needn't be the lowest there, nor its charge the stable one. The cell has one defect for about 100 O, and a uniform background cancels any charge. Its O are matched to the perfect film's by the least movement, which also names any vacant site, and a distance from the defect is from the nearest of that site and its H. r²SCAN and LAK are meta-GGAs, and HSE06 is a screened hybrid. A shift is a core electron's binding energy, as XPS sees it, less its element's mean in the perfect cell. An initial-state shift has no hole, and is that of the depth of r²SCAN's 1s level, for the metals too. A shift with the hole comes from the cost in total energy of taking an electron from one atom's O 1s, In 3d, Ga 2p or Zn 2p shell and out of the cell, while the valence electrons relax, without spin, and the atoms and the other core electrons are held. That cost less the 1s level's depth is set against its mean over eight O, or two atoms of that metal, drawn at random from the perfect cell, and the difference is added to the initial-state shift. A defect's cell is aligned with the perfect one on the levels of the half of the atoms that lie furthest from the defect. The atoms described are any hydroxyl's O, the nearest metal to any H on metal and, where electrons are trapped, the nearby metal or pair of metals whose spheres gain most s electrons in r²SCAN. Beside an H, those must also match the metals that hold the electrons in our DFT code. If that leaves no O or no metal, the most changed one is added, which is that within 4 Å whose 1s level the defect moves most, up or down. In, Ga and Zn count as bonded to O within 2.65, 2.35 and 2.5 Å, and to H within 2.45, 2.2 and 2.25, and H to O within 1.3.", "film's_making": "The film is modelled by 7 cubic, periodic and stoichiometric cells of 168 atoms, with no surface and no hydrogen of their own. A learned potential cooled each from a melt, at 10 K/ps from 1,900 to 700 K, at no pressure. 1 more of this film's cells was dropped for beginning to crystallise. r²SCAN relaxed the cells to zero pressure, though a cube keeps a shear stress of about 1 GPa, and aged them: it put a vacancy (neutral, and +2) or a proton at each O, or a hydride beside each metal atom, relaxed, undid that and relaxed again, and kept any form that was over 0.04 eV lower with no O–O or metal–metal bond. A wider search can still find lower ones. A sputtered or ALD film isn't made so, and its structure may differ.", "known_errors": "An initial-state shift can have the wrong sign beside a defect: in our first 450 or so defects, r²SCAN's hole added 0.4 to 1.0 eV at a hydroxyl, and took 0.3 to 1.0 eV from a metal with trapped electrons, 0.2 ± 0.1 from a hydride's metal and 0.1 ± 0.2 from an O beside a vacancy. Beside a charged defect that was alone, with no free carriers, the shifts would be roughly 0.2 eV higher for each positive charge and lower for each negative one, which can be 100% of them, and that isn't added. The few drawn atoms leave the zero of the shifts with a hole unsure by about 0.04 eV, or 8% of a shift of 0.5 eV. In five defects' cells, a cutoff of 600 eV or four k-points moved r²SCAN's shifts by at most 0.01 eV, or 2% of their mean size. Between gases, such shifts were within about 5% of those of PySCF with all electrons, though each metal had only two or three gases. No larger cell was tried, and no second code has repeated a film.", "lab_check": "Against hydroxyls' measured O 1s shifts in eight crystalline hydroxides and oxyhydroxides, r²SCAN's were 14% (0.16 eV) off on average, mostly too small, which passes our bar of 25%. LAK's and HSE06's were 12% off. In amorphous InGaZnO₄, ZnGa₂O₄ and ZnAl₂O₄, seven separations of O 1s from a metal's line, less the same in that metal's own oxide, were 92% (0.23 eV) off in r²SCAN, which misses that bar, though the sources themselves scatter by 0.1 to 0.3 eV. The shifts of metal–metal bonds in GaSe and InSe had the right sign and were 33% too small, but are too few for a test. No shift at a vacancy or a hydride was checked.", "series": "XPS shifts: added H atoms in amorphous In–Ga–Zn oxide (In:Ga:Zn = 3:1:2)", "cell": {"name": "cell 6, site 99", "atoms_with_no_defect": "In36 Ga12 Zn24 O96", "side_Å": 12.86, "film's_density_g/cm³": 6.19}, "charge": "−1", "hydrogen_is": "a hydroxyl", "atoms_within_4_Å_of_the_defect_or_described_below,_by_their_numbers_in_this_cell,_xyz_in_Å": "H 168: 0.00 0.00 0.00; O 129: -0.19 -0.60 0.74; O 167: -1.18 1.10 -1.06; In 7: -2.42 -0.53 -0.12; In 13: 0.83 0.44 2.41; Zn 49: -0.11 -2.59 0.11; Zn 51: 2.56 -0.72 -0.21; Zn 70: -0.77 2.61 0.10; O 99: 1.55 -2.18 -0.93; O 128: 0.70 2.41 1.34; O 106: 2.38 0.88 -1.43; In 28: 0.52 1.12 -2.69; O 126: 2.63 0.48 1.30; Zn 53: 2.43 2.21 0.16; O 117: -1.93 -2.68 -0.66; O 95: -1.10 -0.34 -3.42; O 122: -3.00 -1.00 1.78; O 113: -0.92 0.67 3.54; O 163: -0.57 -3.06 2.10; O 116: -2.30 2.87 1.40; In 5: -2.67 1.08 -2.71", "about_this_form": ["Its H is bonded as at charge +1, and metals nearby trap the two further electrons. Except in Ga-rich films with no In, such forms nearly always lie over their site's form at +1 in HSE06, even with the Fermi level at the conduction edge.", "The film doesn't go back once this defect is undone, so its changes include a lasting rearrangement."], "atoms": [{"line": "O 1s of atom 129", "is": "a hydroxyl's O", "neighbours_(and_how_many_O_each_metal_has)": "Zn at 2.09 Å (5 O), In at 2.21 Å (6 O), In at 2.39 Å (6 O); H at 0.972 Å", "from_the_defect_Å": 0.97, "in_the_perfect_film": "Zn at 1.96 Å (5 O), In at 2.10 Å (6 O), In at 2.22 Å (6 O)", "moved_from_there_Å": 0.18, "initial-state_shift_in_r²SCAN_eV": 0.74, "of_which_the_change_from_the_perfect_film_eV": 1.66, "shift_with_the_hole_eV": {"r²SCAN": 1.38, "LAK": 1.53, "HSE06": 1.38}}, {"line": "In 3d of atom 28", "is": "a metal with a share of the trapped electrons", "neighbours": "O at 2.17, 2.26, 2.30 and 2.36 Å; nearest metal Zn at 2.75 Å", "from_the_defect_Å": 2.96, "in_the_perfect_film": "O at 2.13, 2.13, 2.17, 2.18 and 2.19 Å; nearest metal Zn at 3.21 Å", "moved_from_there_Å": 1.01, "s_electrons_gained_in_r²SCAN": 0.18, "initial-state_shift_in_r²SCAN_eV": 0.3, "of_which_the_change_from_the_perfect_film_eV": 0.08, "shift_with_the_hole_eV": {"r²SCAN": -0.32, "LAK": -0.32, "HSE06": -0.37}}], "other_atoms_within_4_Å": {"columns": "the atom (and its neighbours), its distance from the defect in Å, its initial-state shift in r²SCAN, and the change in that from the perfect film, in eV", "rows": ["O 167 (In3Zn) 1.93 0.20 0.23", "In 7 (6 O) 2.48 -0.01 0.42", "In 13 (6 O) 2.59 -0.32 0.17", "Zn 49 (5 O) 2.60 0.00 0.24", "Zn 51 (4 O) 2.67 -0.18 -0.32", "Zn 70 (4 O, was 5 O) 2.72 0.19 0.54", "O 99 (InGaZn2, was In2Zn2) 2.83 0.01 -0.38", "O 128 (InZn3) 2.84 -0.26 0.26", "O 106 (In2Zn2, was InZn3) 2.92 -0.21 -0.15", "O 126 (In2Zn2) 2.97 -0.29 -0.20", "Zn 53 (5 O) 3.29 -0.52 -0.10", "O 117 (In2Zn2) 3.37 -0.03 0.27", "O 95 (In3Ga) 3.61 -0.50 -0.12", "O 122 (In2Ga) 3.63 -0.45 0.21", "O 113 (In2Zn) 3.72 -0.35 0.16", "O 163 (InGaZn2) 3.76 0.37 0.27", "O 116 (In3Zn) 3.94 0.08 0.28", "In 5 (6 O) 3.95 -0.33 0.10"]}, "initial-state_shifts_in_r²SCAN_of_the_cell's_95_O_other_than_a_hydroxyl's": {"mean_change_from_the_perfect_film_of_the_11_within_4_Å_eV": 0.08, "greatest_eV": {"here": 0.89, "at_the_same_sites_in_the_perfect_film": 1.0}, "number_over_+0.8_eV": {"here": 5, "at_the_same_sites_in_the_perfect_film": 3}}, "rough_addition_to_the_shifts_beside_the_defect_if_it_were_alone,_with_no_background_or_free_carriers,_as_a_point_charge_in_the_film's_calculated_static_permittivity_eV": -0.19, "mean_seconds_for_one_hole_on_16_vCPUs,_with_the_last_two_starting_from_r²SCAN's_orbitals": {"the start in PBEsol": 222, "r²SCAN": 402, "LAK": 548, "HSE06": 2949}, "run_times": ["r²SCAN ground state, with core levels and field gradients, in VASP, 2 runs (168 to 169 atoms): 914 to 1,043 s each on 16 vCPUs (Intel Xeon).", "single points with a core hole in r²SCAN, then LAK, then HSE06, in VASP, 2 runs (169 atoms): 2,891 to 5,353 s each on 16 vCPUs (AMD EPYC).", "LAK ground state, with core levels and field gradients, in VASP (169 atoms): 581 s on 16 vCPUs (Intel Xeon).", "HSE06 ground state, with core levels and field gradients, in VASP (169 atoms): 4,043 s on 16 vCPUs (AMD EPYC)."]}